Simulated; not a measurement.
{"title": "Condensation, on β-Si₃N₄(0001) with 6.0 NH₂ and 6.0 NH per nm²: first TaCl₅ binds at N–H and loses Cl as HCl; then NH₃ replaces the grafted group's Cl with NH₂, releasing HCl (four times); and in this step the grafted group loses NH₂ as NH₃ to another N–H", "sort": "condensation", "process": "Steps of this sort occur in a film's cross-linking during atomic layer deposition. These molecules and this surface are one of many combinations that were calculated for comparison, and need not be a working process.", "equation": "N–H* + N–Ta(NH₂)₄* → (N)₂Ta(NH₂)₃* + NH₃", "notation": "A star marks what is bound to the surface. The atoms before a grafted atom count the surface's hydrogens that its ligands have taken, and it may be bonded to more.", "surface": "β-Si₃N₄(0001) with 6.0 NH₂ and 6.0 NH per nm², carrying the product of N–H* + TaCl₅ → N–TaCl₄* + HCl, and then of N–TaCl₄* + NH₃ → N–TaCl₃(NH₂)* + HCl, and then of N–TaCl₃(NH₂)* + NH₃ → N–TaCl₂(NH₂)₂* + HCl, and then of N–TaCl₂(NH₂)₂* + NH₃ → N–TaCl(NH₂)₃* + HCl, and then of N–TaCl(NH₂)₃* + NH₃ → N–Ta(NH₂)₄* + HCl. Its Ta atom is bonded to one NH of the face's own", "molecules": ["TaCl₅, tantalum pentachloride", "NH₃, ammonia"], "series": [{"series": "on several surfaces: first TaCl₅ binds at X–H and loses Cl as HCl; then NH₃ replaces the grafted group's Cl with NH₂, releasing HCl (four times); and in this step the grafted group loses NH₂ as NH₃ to another X–H", "what_changes": "the surface", "here": "β-Si₃N₄(0001) with 6.0 NH₂ and 6.0 NH per nm²"}], "method": {"slab": "The slab was cut from the bulk crystal, with five atomic planes. Its lowest layers are held at the bulk's places, and their cut bonds are capped with H. Its top was annealed with the learned potential PET-MAD-S 1.6, and r²SCAN+rVV10 then chose among several forms. The cell has r²SCAN+rVV10's own lattice constants. The crystal's own narrow channels run straight through the slab, to its held back. For this record DFT relaxed all but the 60 held atoms of the slab's 171 (TaSi₄₅N₇₃H₅₂), in a periodic cell of 13.16 by 13.16 Å at 120° (1.50 nm²) that is 25 Å high. Any DFT that went into making the slab beforehand, as for its lattice constants, was done in our DFT code, another plane-wave PAW code.", "dft": "Plane-wave PAW DFT in VASP 6.6.1, with a cutoff of 500 eV, the Γ point alone, Gaussian smearing of 0.01 eV and a dipole correction. Each gas is one molecule in a box, at the same cutoff. The PAW datasets are VASP's H_GW, N_GW_new, Si and Ta_sv_GW, whose projectors are applied in real space on slabs. Structures were converged on r²SCAN+rVV10's own forces, to 0.03 eV/Å unless a doubt says otherwise, by our optimiser, in which a learned potential only chooses the next point. Each energy is then a single point from a fresh start, with its total moment held at a whole number. Where a closed shell on a slab had orbitals that polarise easily, or a narrow gap, a start with opposed moments was tried too, and a triplet if that won, if the gap was narrow or, in r²SCAN+rVV10, if one atom had filled and empty levels close together. A molecule with a small gap was tried at other total moments. Other methods began from r²SCAN+rVV10's moments, and on a slab kept an open shell's total. The lowest state is given, and that search can miss a lower one. The values in HSE06-D3(BJ), rev-vdW-DF2 and RPBE are such single points on r²SCAN+rVV10's structures, and not those methods' own minima or saddles. RPBE has no dispersion term, so can put a state that dispersion binds, as it does a large adsorbed molecule, far too high. Short launches in RPBE start each run, seed its spins, and print the charges of r²SCAN+rVV10's orbitals, which they then hold still. Their energies and forces, of which VASP can warn, aren't used.", "search": "Paths were searched with the potential PET-MAD (PET-MAD-S 1.6, learned from r²SCAN without spin), with D3(BJ) added. From 21 choices of reacting atoms it relaxed 224 poses with the bonds half made, tried to climb from 32 of them to saddles, and drove the bonds from 20 other starts, and found 42 paths, repeats included. The choices were of these sorts: at an NH bonded to two Si, with that group's own hydrogen; at an NH₂ bonded to one Si, with that group's own hydrogen; at an NH bonded to two Si, with the proton of a neighbour, an NH₂ bonded to one Si; at an NH₂ bonded to one Si, with the proton of a neighbour, an NH bonded to two Si. A second learned potential made 183 further searches for saddles. The path that is given began as the second potential's proposal. 9 of the lowest paths were then tried in DFT. The record gives one that runs downhill from the gas if there is one, and otherwise the lowest, preferring those without side reactions. Each saddle has a negative curvature in DFT, and was followed down on both sides. A lower path, or another reaction altogether, may exist.", "clusters": "A value “on a cluster” is the slab's in HSE06-D3(BJ), plus the named method's less HSE06-D3(BJ)'s on H20N9Si3Ta, which is cut from each structure around the reacting atoms, with H on its 8 cut bonds. A gas is its own cluster. Those runs are PySCF's, all-electron and scalar-relativistic (X2C), with density fitting and no counterpoise correction. The functionals are in x2c-TZVPPall with added diffuse functions, and the VV10 and rVV10 terms are evaluated on densities that were converged without them. Whatever the cluster leaves out, such as most of a molecule's binding by dispersion, stays the hybrid's. As a test of the cut, the change from r²SCAN+rVV10 to HSE06-D3(BJ) in the barrier differs by 0.01 eV between cluster and slab, or 1% of that value. In six other cases, ωB97M-V's values on a cluster lay a mean 0.07 eV (6%) from its values on the whole slab in our DFT code, mostly binding more, and 0.19 eV (25%) for one adsorption.", "zero_point_terms": "They are harmonic, from the vibrations of 19 atoms at and around the reacting bonds, with all the others held. Each is for r²SCAN+rVV10's own states, and needn't suit a method whose value is between others. DFT's are from central differences of 0.03 Å, which soften the turning of an X–H, so that a free H₂'s or HF's reads up to about 200i cm⁻¹. "}, "known_errors": ["This sort of step hasn't been checked against measurements. Where 17 of our saddles' energies from the gas were set against experiments, mostly for small molecules on silicon and metals, r²SCAN+rVV10 was off by 0.38 eV on average (70% of their mean size), and too low in 16. On the same structures the error was 0.30 eV (55%) in rev-vdW-DF2, 0.28 eV (51%) in RPBE. These checks, and any counts of repeated searches, are from calculations in our DFT code, another code. On our DFT code's structures for 81 cases, VASP's barriers and energies differed from that code's by a mean 0.016 eV in r²SCAN+rVV10 (1.4% of their mean size), by 0.009 eV or less in HSE06-D3(BJ) and RPBE (under 1%), and by 0.031 eV in rev-vdW-DF2 (3%). In the 38 quickest of 64 cases that were repeated whole, r²SCAN+rVV10's values differed by a median 0.013 eV (1%). But three of those searches ended with another path or site, and had values up to fourfold, or 1.5 eV, apart.", "In 97 random steps of this kind, searched with one potential, a second search with twice the tries found a path more than 0.1 eV lower, or one with no barrier, in 16, where barriers averaged 0.9 eV. Three slower ones hadn't ended, and neither search can find a mechanism that wasn't among its routes.", "In our DFT code, a finer k-mesh moved barriers and reaction energies by under 0.01 eV on average (under 1%), and by 0.17 eV at most.", "Energies are electronic ones, extrapolated to no smearing, with no zero-point, thermal or entropy terms and no spin–orbit coupling. They hold for this slab and coverage, and the slab's size wasn't varied for this case."], "doubts": ["Some of these results are doubtful; see the notes after them."], "reacting_bonds": {"site_and_mechanism": "at an NH₂ bonded to one Si, with that group's own hydrogen", "bonds_to_form": ["H146–N160", "Ta159–N142"], "bonds_to_break": ["N142–H146"], "bonds_free_to_break_or_stay": ["Ta159–N160"]}, "outcome": "Two saddles were found on the path.", "values": [{"quantity": "barrier", "definition": "The energy of saddle 2 less that of the surface before the step. It's the path's largest rise from a minimum to a later saddle. The path itself starts 0.28 eV above the latter, and no barrier between those two was calculated.", "eV": {"r²SCAN+rVV10": 1.08, "HSE06-D3(BJ)": 1.18, "rev-vdW-DF2": 1.08, "RPBE": 1.52, "ωB97M-V on a cluster": 1.22}, "agreement": "The slab's 3 methods with dispersion span 0.10 eV, or 9% of r²SCAN+rVV10's value.", "zero_point_term_to_add_eV": {"r²SCAN+rVV10": -0.02}}, {"quantity": "reverse barrier", "definition": "The energy of saddle 2 less that of the path's end. It's the largest such rise on the way back from the path's end.", "eV": {"r²SCAN+rVV10": 0.57, "HSE06-D3(BJ)": 0.58, "rev-vdW-DF2": 0.55, "RPBE": 0.59, "ωB97M-V on a cluster": 0.7}, "agreement": "The slab's 3 methods with dispersion span 0.03 eV, or 5% of r²SCAN+rVV10's value.", "zero_point_term_to_add_eV": {"r²SCAN+rVV10": -0.13}}, {"quantity": "reaction energy", "definition": "The energy of the products apart less that of the surface before the step. It's negative where the step releases energy. The surface after was relaxed from this path's end, and may not be in its lowest form.", "eV": {"r²SCAN+rVV10": 0.77, "HSE06-D3(BJ)": 0.76, "rev-vdW-DF2": 0.7, "RPBE": 0.53, "ωB97M-V on a cluster": 0.73}, "agreement": "The slab's 3 methods with dispersion agree on the sign, and span 0.07 eV, or 9% of r²SCAN+rVV10's value. RPBE, without dispersion, has the same sign as r²SCAN+rVV10.", "zero_point_term_to_add_eV": {"r²SCAN+rVV10": -0.03}}, {"quantity": "reaction energy before anything leaves", "definition": "The energy of the path's end less that of the surface before the step.", "eV": {"r²SCAN+rVV10": 0.51, "HSE06-D3(BJ)": 0.6, "rev-vdW-DF2": 0.53, "RPBE": 0.93, "ωB97M-V on a cluster": 0.52}, "agreement": "The slab's 3 methods with dispersion agree on the sign, and span 0.09 eV, or 18% of r²SCAN+rVV10's value. RPBE, without dispersion, has the same sign as r²SCAN+rVV10.", "zero_point_term_to_add_eV": {"r²SCAN+rVV10": 0.11}}, {"quantity": "desorption energy of what leaves", "definition": "The energy of the products apart less that of the path's end. It includes the surface's relaxation afterwards, and no barrier to it was searched for.", "eV": {"r²SCAN+rVV10": 0.26, "HSE06-D3(BJ)": 0.17, "rev-vdW-DF2": 0.18, "RPBE": -0.39, "ωB97M-V on a cluster": 0.21}, "agreement": "The slab's 3 methods with dispersion agree on the sign, and span 0.09 eV, or 35% of r²SCAN+rVV10's value. RPBE, without dispersion, has the opposite sign to r²SCAN+rVV10.", "zero_point_term_to_add_eV": {"r²SCAN+rVV10": -0.14}}], "rate_constants": {"about": "log₁₀ of rates in s⁻¹ over one saddle at one site, by harmonic transition-state theory. Each takes its method's energies, and r²SCAN+rVV10's quantum vibrations of the atoms that the zero-point terms cover, with those under 50 cm⁻¹ raised to that. The spread is that of the methods with dispersion. It isn't the whole error, since tunnelling, other paths, anharmonic motion and the other atoms' entropy are left out. None is given where a barrier is too low for the theory, or from a molecule that the method binds by under 3kT. They haven't been checked against measurements, and aren't rates of growth or etching.", "tables": [{"of": "From the surface before the step over saddle 2.", "rates": [{"celsius": 100, "log10_per_second": {"r²SCAN+rVV10": -2.9, "HSE06-D3(BJ)": -4.3, "rev-vdW-DF2": -2.9, "RPBE": -8.9, "ωB97M-V on a cluster": -4.9}, "spread_in_decades": 2.0}, {"celsius": 200, "log10_per_second": {"r²SCAN+rVV10": 0.0, "HSE06-D3(BJ)": -1.1, "rev-vdW-DF2": 0.0, "RPBE": -4.7, "ωB97M-V on a cluster": -1.6}, "spread_in_decades": 1.6}, {"celsius": 300, "log10_per_second": {"r²SCAN+rVV10": 1.9, "HSE06-D3(BJ)": 1.0, "rev-vdW-DF2": 1.9, "RPBE": -2.0, "ωB97M-V on a cluster": 0.6}, "spread_in_decades": 1.3}, {"celsius": 400, "log10_per_second": {"r²SCAN+rVV10": 3.2, "HSE06-D3(BJ)": 2.4, "rev-vdW-DF2": 3.2, "RPBE": -0.1, "ωB97M-V on a cluster": 2.1}, "spread_in_decades": 1.1}]}, {"of": "Backwards from the path's end over saddle 2. The molecule can desorb instead, so this doesn't rank gases by how readily they react.", "rates": [{"celsius": 100, "log10_per_second": {"r²SCAN+rVV10": 6.8, "HSE06-D3(BJ)": null, "rev-vdW-DF2": null, "RPBE": null, "ωB97M-V on a cluster": null}}]}]}, "notes": ["A separate search over sites and conformers found no product of this equation alone that lies more than 0.05 eV below this path's.", "HSE06-D3(BJ)'s exact exchange is on VASP's coarser grid (PRECFOCK = Fast). "], "states": {"about": "All of these are r²SCAN+rVV10's, unless a key names another method. An atom's number is its place in the cell, and a bonded neighbour is any atom within about 1.3 times the sum of the covalent radii, which at a saddle can be a mere contact. Energies count from the surface before the step, with any arriving gas far away. An imaginary wavenumber is from DFT's curvature along a direction that the optimiser's model gave, so its size is roughly a lower limit. Stiff vibrations are the harmonic ones above 1300 cm⁻¹, of the atoms around the reacting bonds alone. A slab's gap and edges are those of the whole thin slab at its k-points, surface states and underside included, so they aren't the material's own. Where a molecule has no bound empty level, its LUMO is a state of its box. The dipole is the whole cell's, and is positive where its positive end is on top. Bader's charges are from VASP's smooth valence density, in basins that critic2 found, and in tests lay up to 0.23 e from those of our DFT code (about 6% of Si's, and 10% of H's). ", "in_order": [{"state": "the surface before the step", "is": "a minimum", "energy_eV": 0.0, "lengths_Å": {"H146–N160": 5.43, "Ta159–N142": 4.33, "N142–H146": 1.02, "Ta159–N160": 2.0}, "bonded_neighbours_Å": {"N142": "H148 1.01, H146 1.02, Si89 1.72", "H146": "N142 1.02", "Ta159": "N134 1.95, N160 2.00, N166 2.03, N163 2.03, N169 2.05", "N160": "H161 1.01, H162 1.01, Ta159 2.00"}, "bader_charges_e": {"N142": -1.69, "H146": 0.45, "Ta159": 2.69, "N160": -1.41}, "gap_eV": {"r²SCAN+rVV10": 3.38, "HSE06-D3(BJ)": 4.11}, "band_edges_from_the_vacuum_eV": {"r²SCAN+rVV10": {"highest_filled": -4.37, "lowest_empty": -0.98}, "HSE06-D3(BJ)": {"highest_filled": -4.96, "lowest_empty": -0.85}}, "dipole_e_Å": 0.65}, {"state": "the path's start", "is": "a minimum", "energy_eV": 0.28, "lengths_Å": {"H146–N160": 2.38, "Ta159–N142": 4.4, "N142–H146": 1.02, "Ta159–N160": 1.99}}, {"state": "saddle 1", "is": "a saddle", "energy_eV": 0.84, "lengths_Å": {"H146–N160": 2.17, "Ta159–N142": 2.97, "N142–H146": 1.01, "Ta159–N160": 2.02}, "angles_deg": {"N142–H146–N160": 124, "Ta159–N160–H146": 90, "H146–N142–Ta159": 79, "N160–Ta159–N142": 67}, "bonded_neighbours_Å": {"N142": "H146 1.01, H148 1.01, Si89 1.72", "H146": "N142 1.01", "Ta159": "N169 2.01, N160 2.02, N163 2.03, N166 2.03, N134 2.10", "N160": "H161 1.01, H162 1.02, Ta159 2.02"}, "bader_charges_e": {"N142": -1.69, "H146": 0.47, "Ta159": 2.67, "N160": -1.41}, "gap_eV": {"r²SCAN+rVV10": 3.54, "HSE06-D3(BJ)": 4.26}, "dipole_e_Å": 0.51}, {"state": "intermediate 1", "is": "a minimum", "energy_eV": 0.76, "lengths_Å": {"H146–N160": 2.18, "Ta159–N142": 2.46, "N142–H146": 1.01, "Ta159–N160": 2.08}}, {"state": "saddle 2", "is": "a saddle", "energy_eV": 1.08, "lengths_Å": {"H146–N160": 1.31, "Ta159–N142": 2.35, "N142–H146": 1.26, "Ta159–N160": 2.26}, "angles_deg": {"N142–H146–N160": 146, "Ta159–N160–H146": 76, "H146–N142–Ta159": 73, "N160–Ta159–N142": 65}, "imaginary_wavenumber_per_cm": 1131, "bonded_neighbours_Å": {"N142": "H148 1.01, H146 1.26, Si89 1.71, Ta159 2.35", "H146": "N142 1.26, N160 1.31", "Ta159": "N166 2.02, N169 2.03, N163 2.04, N134 2.10, N160 2.26, N142 2.35, N95 2.69", "N160": "H161 1.01, H162 1.02, H146 1.31, Ta159 2.26"}, "bader_charges_e": {"N142": -1.76, "H146": 0.51, "Ta159": 2.68, "N160": -1.4}, "gap_eV": {"r²SCAN+rVV10": 3.33, "HSE06-D3(BJ)": 4.24}, "dipole_e_Å": 0.55, "other_bonds_since_the_reactants": "N95–Ta159 formed"}, {"state": "the path's end", "is": "a minimum", "energy_eV": 0.51, "lengths_Å": {"H146–N160": 1.02, "Ta159–N142": 2.13, "N142–H146": 2.44, "Ta159–N160": 2.36}, "bonded_neighbours_Å": {"N142": "H148 1.02, Si89 1.70, Ta159 2.13", "H146": "N160 1.02", "Ta159": "N166 2.02, N169 2.03, N163 2.09, N134 2.12, N142 2.13, N160 2.36, N95 2.70", "N160": "H146 1.02, H161 1.02, H162 1.04, Ta159 2.36"}, "bader_charges_e": {"N142": -1.77, "H146": 0.46, "Ta159": 2.69, "N160": -1.31}, "gap_eV": {"r²SCAN+rVV10": 3.44, "HSE06-D3(BJ)": 4.11}, "dipole_e_Å": 0.71, "other_bonds_since_the_reactants": "N95–Ta159 formed"}, {"state": "the surface after the step", "is": "a minimum", "lengths_Å": {"Ta159–N142": 2.1}, "bonded_neighbours_Å": {"N142": "H148 1.01, Si89 1.70, Ta159 2.10", "Ta159": "N166 1.99, N169 2.02, N163 2.05, N134 2.09, N142 2.10, N95 2.42"}, "bader_charges_e": {"N142": -1.77, "Ta159": 2.67}, "gap_eV": {"r²SCAN+rVV10": 3.32, "HSE06-D3(BJ)": 4.21}, "band_edges_from_the_vacuum_eV": {"r²SCAN+rVV10": {"highest_filled": -4.49, "lowest_empty": -1.17}, "HSE06-D3(BJ)": {"highest_filled": -5.1, "lowest_empty": -0.89}}, "dipole_e_Å": 0.55, "other_bonds_since_the_reactants": "N95–Ta159 formed"}, {"state": "the leaving gas", "is": "a molecule of NH₃", "lengths_Å": {"H146–N160": 1.01}, "stiff_vibrations_per_cm": [1662, 1665, 3448, 3568, 3573], "bonded_neighbours_Å": {"H146": "N160 1.01", "N160": "H161 1.01, H146 1.01, H162 1.01"}, "bader_charges_e": {"H146": 0.41, "N160": -1.23}, "homo_lumo_gap_eV": {"r²SCAN+rVV10": 6.21, "HSE06-D3(BJ)": 6.76}}]}, "structures": {"about": "Positions in Å of the reacting groups and the atoms that hold them, with the vacuum along +z. The slab is periodic in its plane, so two bonded atoms may be printed a cell apart. The minima and saddles are r²SCAN+rVV10's.", "the path's start": "Si89 10.47 0.23 13.02; N95 8.77 0.00 13.14; N134 8.50 -2.46 14.46; N142 10.88 1.12 14.44; H146 10.40 0.77 15.26; H148 11.86 1.30 14.62; Ta159 8.89 -2.26 16.43; N160 8.68 -0.29 16.52; H161 9.12 0.26 17.25; H162 8.10 0.32 15.93; N163 7.30 -3.46 16.72; N166 10.71 -3.07 16.24; N169 9.29 -2.31 18.43", "saddle 1": "Si89 10.49 0.20 13.01; N95 8.77 0.03 13.23; N134 8.74 -2.23 14.51; N142 11.05 0.75 14.55; H146 10.55 1.46 15.06; H148 12.05 0.87 14.62; Ta159 9.12 -0.91 16.09; N160 8.91 1.07 16.43; H161 9.46 1.59 17.11; H162 8.22 1.65 15.97; N163 7.13 -1.19 16.36; N166 10.66 -2.22 16.29; N169 9.47 -0.92 18.08", "saddle 2": "Si89 10.51 0.21 13.02; N95 8.77 0.03 13.27; N134 8.75 -2.17 14.53; N142 10.89 0.72 14.60; H146 10.11 1.49 15.22; H148 11.87 0.76 14.87; Ta159 9.40 -0.64 15.80; N160 9.10 1.59 16.04; H161 9.36 2.02 16.92; H162 8.20 1.96 15.73; N163 7.45 -0.75 16.43; N166 10.70 -2.13 16.19; N169 10.09 -0.24 17.67", "the path's end": "Si89 10.50 0.21 13.03; N95 8.75 0.03 13.23; N134 8.78 -2.12 14.54; N142 10.77 0.72 14.63; H146 9.66 2.27 16.14; H148 11.73 0.81 14.95; Ta159 9.48 -0.54 15.77; N160 8.85 1.68 16.29; H161 8.48 1.82 17.23; H162 8.09 1.94 15.63; N163 7.49 -0.62 16.39; N166 10.70 -2.09 16.21; N169 10.26 -0.10 17.59"}, "notes_on_the_results": {"doubts": ["The step draws N134 and N142, which are to hold Ta159, from 4.3 to 3.6 Å apart. Its energies include any strain of that, and may be far lower at a closer pair."]}, "run_times": ["search for the lowest product with the learned potential PET-MAD and D3(BJ), 6 runs (165 to 173 atoms): 631 to 1,334 s each on 16 vCPUs (AMD EPYC, Intel Xeon).", "first guesses at the step's saddles with the learned potential PET-MAD and D3(BJ), 6 runs (165 to 173 atoms): 619 to 1,266 s each on 16 vCPUs (AMD EPYC, Intel Xeon).", "relaxations with a learned potential, and not DFT, 6 runs (163 to 171 atoms): 17 to 55 s each on one shared H100.", "checks of the proposed structures with the learned potential PET-MAD and D3(BJ), 7 runs (165 to 173 atoms): 49 to 292 s each on 8 vCPUs (AMD EPYC, Intel Xeon).", "search for the step's paths with the learned potential PET-MAD and D3(BJ) (171 atoms): 7,857 s on 16 vCPUs (AMD EPYC).", "searches for saddles and their ends with a learned potential, and not DFT, 3 runs (171 atoms): 34 to 461 s each on one shared H100.", "single points of a molecule or a capped cluster in HSE06-D3(BJ), ωB97M-V, r²SCAN+rVV10, in a triple-zeta basis, in PySCF, 5 runs (29 to 33 atoms): 368 to 484 s each on 16 vCPUs (AMD EPYC).", "single points of a molecule or a capped cluster in HSE06-D3(BJ), ωB97M-V, r²SCAN+rVV10, in a triple-zeta basis, in PySCF (4 atoms): 10 s on 8 vCPUs (AMD EPYC)."]}